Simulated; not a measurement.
{"formula": "Na3Sc3NpSe8", "space_group": "R-3m", "property": "refractive index and optical absorption", "method": {"name": "r²SCAN+rVV10 by independent particles, moved to HSE06's gap, without excitons, local fields, phonons or spin–orbit coupling", "program": "dft", "known_error": "We have no test on magnets, and in our tests on 54 other crystals with direct gaps over 1.2 eV, it missed the refractive index measured below the gap by 3% on average."}, "notes": ["In a magnet one shift for all transitions is crude, and those within an ion's own shell, which colour many such crystals, are missing. With Np, spin–orbit coupling could lower the edge by anything from almost nothing to about 1.2 eV, and no value from this spectrum is corrected for that. If p, d or f levels of Np form a band edge, spin–orbit coupling mixes them, which can brighten a weak or forbidden transition, though not one that parity forbids, and can shrink the spread between polarisations. r²SCAN+rVV10 misplaces the f levels of Np, so the transitions from or to them are unreliable.", "Spin–orbit coupling, which is left out, splits a partly filled f shell, and may change the gap and this spectrum markedly.", "The onsets share the error of HSE06's gap. We have no test on such magnets, and in our tests on four magnetic dioxides of actinides HSE06 missed the measured gap by 0.3 eV on average.", "The remaining notes are on the crystal's structure and ground state.", "A partly filled 5f shell has several states in r²SCAN, and a calculation can end in one that is up to 0.1 eV per atom above the lowest, with another gap and another ranking of the magnetic orders.", "The ground state's moments on neptunium are the spins alone, without the orbital moments that spin–orbit coupling brings. The real moments on neptunium, and their order, may be quite different, or they may vanish.", "r²SCAN puts the filled 5f levels of neptunium too high and the empty ones too low, so the real gap may be much wider than r²SCAN's.", "With spin–orbit coupling a gap in r²SCAN+rVV10 is usually too narrow, so it needn't be nearer the real one than the gap without.", "r²SCAN+rVV10 can choose the wrong magnetic order, or give one to a crystal that really has none."], "caution": "Some of these results are doubtful; see the notes after them.", "values": {"refractive_index_at_long_wavelengths": 2.49, "electronic_permittivity": 6.21, "refractive_index_at_589_nm": 2.73, "refractive_index_at_589_nm_by_polarisation": {"across c": 2.85, "along c": 2.46}, "birefringence_at_long_wavelengths": 0.253, "birefringence_at_589_nm": 0.387, "abbe_number": null, "onset_of_direct_absorption_at_1_per_μm_eV": 2.48, "onset_above_band_gap_eV": 0.25, "onset_of_direct_absorption_at_10_per_μm_eV": 2.96, "direct_absorption_at_589_nm_per_μm": 0, "efficiency_of_an_ideal_solar_cell_0.5_μm_thick_by_direct_absorption_percent": 11.3}, "structure": {"cell": {"a": 7.886, "c": 20.506}, "sites": [["Na", "9d", 0.5, 0, 0.5], ["Sc", "9e", 0.5, 0, 0], ["Np", "3a", 0, 0, 0], ["Se", "6c", 0, 0, 0.2596], ["Se", "18h", 0.1608, 0.8392, 0.5916]], "relaxed_in": "r²SCAN+rVV10", "starting_structure": "a calculated one from the Alexandria database"}, "ground_state": {"method": "r²SCAN+rVV10", "program": "dft", "energy_above_hull_meV_per_atom": 26, "magnetic_order": "antiferromagnetic"}, "notes_on_the_results": {"notes": ["Every transition is moved up by 0.89 eV, which makes the least direct gap 2.40 eV, as in HSE06. The band gap in HSE06 is 2.22 eV, and without phonons nothing is absorbed between the two.", "The transition across r²SCAN+rVV10's least direct gap is forbidden or nearly so: its Kane energy 2|p|²/m is under 0.01 eV. The first transition at that point whose mean Kane energy is 1 eV or more lies 1.25 eV higher.", "Some polarisation reaches 1 per μm at 2.44 eV, and at 2.74 eV all of them do, a spread of 0.30 eV. By axis, it is first reached at 2.45 eV across c and 2.74 eV along c.", "Up to 9 eV, the mean ε₂, smoothed by 0.1 eV, has peaks of 8.9 at 3.9 eV and 8.9 at 5.7 eV.", "The mean index rises by 0.2658 from 656 to 486 nm, for an Abbe number of 6.5, which doesn't count, since the crystal absorbs at or near those wavelengths.", "Sunlight (AM1.5G) offers 10.2 mA/cm² above the band gap of 2.22 eV, of which a film 500 nm thick on a mirror, with no reflection at its front, absorbs 6.4 by direct transitions. With only the radiative loss of a perfect absorber with that gap, a film's efficiency would be 11.3%.", "The order of its spins splits polarisations that the given structure makes alike, so the spread of the onsets is unsure, and the birefringence may owe something to that order.", "The remaining notes are on the crystal's structure and ground state.", "The ground state's band edges weren't searched for again with spin–orbit coupling, so its gap with that may be too wide."]}, "run_times": {"this_property": ["HSE06 single point with band energies, 2 runs (30 atoms, 15 k-points, bands at 5 k-points, spin-polarised): 22 to 27 min each on 32 vCPUs (Intel Xeon).", "PBEsol+U single point, 2 runs (30 atoms, 4 k-points, spin-polarised): 53 s to 10 min each on 4 vCPUs (Intel Xeon).", "PBEsol+U search for the lowest filling of the orbitals (30 atoms, 4 k-points, spin-polarised, light settings): 2.2 min on 16 vCPUs (Intel Xeon).", "r²SCAN+rVV10 single point with independent-particle optics, 2 runs (30 atoms, 64 k-points, spin-polarised): 4.2 min (1 k-point for the optics, 106 empty bands) and 58 min (188 empty bands, k·p interpolation between the k-points) on 16 vCPUs (Intel Xeon).", "Together these used 44 vCPU-hours."]}}